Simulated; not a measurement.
{"formula": "Y3RhIr2Zn3", "space_group": "P-62m", "property": "electric field gradients and quadrupole couplings", "method": {"name": "r²SCAN", "program": "dft", "known_error": "These runs use's own PAW data, which differ from the ground state's."}, "notes": ["The gradients are for atoms at rest. Vzz is the tensor's principal value of largest size. A coupling is the size of eQVzz/h, for the isotope's tabulated quadrupole moment Q (Stone, IAEA, INDC(NDS)-0833, 2021).", "Spin–orbit coupling is left out, which can move the gradients at and beside Ir. In our tests it moved some heavy elements' by next to nothing, and Bi's in Bi₂Se₃ by over half."], "caution": "Some of these results are doubtful; see the notes after them.", "values": {"sites": {"Y": {"Vzz_1e21_V_per_m2": 3.82, "asymmetry": 0.96}, "Rh": {"Vzz_1e21_V_per_m2": -2.94, "asymmetry": 0.0}, "Ir": {"Vzz_1e21_V_per_m2": 21.1, "asymmetry": 0.0, "Vzz_axis": "along c", "isotope": "191Ir", "quadrupole_coupling_size_MHz": 416, "highest_NQR_line_MHz": 208}, "Zn": {"Vzz_1e21_V_per_m2": -2.09, "asymmetry": 0.01, "isotope": "67Zn", "quadrupole_coupling_size_MHz": 6.16, "highest_NQR_line_MHz": 1.85}}}, "structure": {"cell": {"a": 7.076, "c": 3.905}, "sites": [["Y", "3f", 0.4075, 0, 0], ["Rh", "1a", 0, 0, 0], ["Ir", "2d", "1/3", "2/3", 0.5], ["Zn", "3g", 0.7548, 0, 0.5]], "relaxed_in": "r²SCAN", "starting_structure": "a calculated one from the Open Quantum Materials Database"}, "ground_state": {"method": "r²SCAN", "program": "dft", "energy_above_hull_meV_per_atom": 7, "magnetic_order": "none"}, "notes_on_the_results": {"notes": ["By Löwdin's projections in the DFT code, Ir's d orbitals hold 8.36 electrons, and dxy + dx²−y² − (dxz + dyz)/2 − dz² is +0.02, with z along the axis of Vzz. These counts move charge from anions to cations, so they compare only between sites with like neighbours, and to about 0.03 electron. A positive imbalance makes Vzz more positive, but uneven p orbitals, which aren't counted, often outweigh it.", "The gradient at Ir is less sure than the known error says.", "At Y, Rh and Zn, a coarser mesh of k-points may change the gradient by up to a quarter, or by 0.04 × 10²¹ V/m² where it is small.", "Where the asymmetry is near 1, Vzz's sign and axis say little."]}, "run_times": {"this_property": ["r²SCAN single point with electric field gradients (9 atoms, 3,024 k-points): 2.1 min on 4 vCPUs (Intel Xeon).", "r²SCAN single point with electric field gradients on a coarser k-mesh as a check (9 atoms, 1,296 k-points): 24 s on 4 vCPUs (Intel Xeon).", "r²SCAN single point (9 atoms, 637 k-points): 37 s on 4 vCPUs (Intel Xeon).", "Together these used 12 vCPU-minutes."]}}